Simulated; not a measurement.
{"formula": "CsK2AlAs2", "space_group": "Ibam", "property": "electric field gradients and quadrupole couplings", "method": {"name": "r²SCAN+rVV10", "program": "dft", "known_error": "In our tests on 74 crystals, 83 quadrupole couplings of various elements lay typically 10% from the measured ones, and within 25% four times in five, though small ones can be far off."}, "notes": ["The gradients are for atoms at rest. Vzz is the tensor's principal value of largest size. A coupling is the size of eQVzz/h, for the isotope's tabulated quadrupole moment Q (Stone, IAEA, INDC(NDS)-0833, 2021)."], "caution": "Some of these results are doubtful; see the notes after them.", "structure": {"cell": {"a": 8.656, "b": 13.596, "c": 6.793}, "sites": [["Cs", "4a", 0, 0, 0.25], ["K", "8j", 0.1846, 0.3179, 0], ["Al", "4b", 0.5, 0, 0.25], ["As", "8j", 0.1635, 0.5926, 0]], "relaxed_in": "r²SCAN+rVV10", "starting_structure": "a calculated one from the Alexandria database"}, "values": {"sites": {"Cs": {"Vzz_1e21_V_per_m2": -18.5, "asymmetry": 0.26, "isotope": "133Cs", "quadrupole_coupling_size_MHz": 1.54, "highest_NQR_line_MHz": 0.327}, "K": {"Vzz_1e21_V_per_m2": -3.38, "asymmetry": 0.5, "isotope": "39K", "quadrupole_coupling_size_MHz": 4.93, "highest_NQR_line_MHz": 2.57}, "Al": {"Vzz_1e21_V_per_m2": -0.37, "asymmetry": 0.92, "isotope": "27Al", "quadrupole_coupling_size_MHz": 1.33, "highest_NQR_line_MHz": 0.356}, "As": {"Vzz_1e21_V_per_m2": -8.7, "asymmetry": 0.54, "Vzz_axis": "at 82° to its shortest bond (to Al)", "isotope": "75As", "quadrupole_coupling_size_MHz": 65.4, "highest_NQR_line_MHz": 34.3}}}, "ground_state": {"method": "r²SCAN+rVV10", "program": "dft", "energy_above_hull_meV_per_atom": 52, "magnetic_order": "none"}, "notes_on_the_results": {"notes": ["By Löwdin's projections, As's p orbital along the axis of Vzz holds 1.53 electrons, and the two across it 1.34 each on average. These counts move charge from anions to cations, so they compare only between sites with like neighbours, and to about 0.03 electron. In our tests an imbalance of under 0.2 electron followed the gradient poorly.", "Where the asymmetry is near 1, Vzz's sign and axis say little.", "The remaining notes are on the crystal's structure and ground state.", "At its size, the gap in r²SCAN+rVV10 is typically 20 to 40% too narrow, by our tests, and can be under half the real one."]}, "run_times": {"this_property": ["r²SCAN+rVV10 single point with electric field gradients (12 atoms, 120 k-points): 43 s on 4 vCPUs (Intel Xeon).", "r²SCAN+rVV10 single point (12 atoms, 120 k-points): 60 s on 4 vCPUs (Intel Xeon).", "Together these used 6.9 vCPU-minutes."]}}